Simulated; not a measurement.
{"formula": "Zr2CuZn3", "space_group": "Pmm2", "property": "surface energy and work function", "of": {"face": "(0 1 0)", "terminations": ["ZrCuZn, with ZrZn2 at 2.13 Å beneath it as cut", "ZrZn2, with ZrCuZn at 2.14 Å beneath it as cut"]}, "method": {"name": "r²SCAN on a slab", "program": "dft", "known_error": "In our r²SCAN tests on four faces of Fe and Ni, work functions were 0.25 to 1.0 eV too low, and Fe's mean surface energy matched measurement; other magnets' are untested."}, "notes": ["The slab was started in the crystal's magnetic order, and no other was tried at the face.", "The surface stress is rough: in our test on one face of a metal, it went from 0.8 to 1.9 N/m with the mesh and the thickness.", "The cut breaks 25.7 Zr–Zn (2.89 to 2.97 Å), 8.6 Zr–Cu (2.89 Å), 4.3 Cu–Zn (2.47 Å) and 4.3 Zn–Zn (2.46 Å) bonds per nm², for the two new faces together.", "The slab's two sides differ, so its energy and stress are their means, and any pair of numbers is in the order of the terminations.", "The slab is bare and stoichiometric. A learned potential (PET-OMat) chose its cut and starting positions, from which r²SCAN relaxed it, with its middle held. A reconstruction may have been missed, and no other thickness was tried."], "caution": "The crystal's structure or ground state is in some doubt; see the notes after the results.", "values": {"mean_surface_energy_J_per_m2": 1.82, "work_function_eV": [4.25, 4.42], "mean_tensile_surface_stress_averaged_over_directions_N_per_m": 1.9, "outer_atoms_move_out_from_slab_middle_A": [{"Zr": -0.13, "Cu": -0.04, "Zn": 0.13}, {"Zr": -0.2, "Zn": 0.09}]}, "structure": {"cell": {"a": 3.154, "b": 4.27, "c": 7.408}, "sites": [["Zr", "1a", 0, 0, 0], ["Zr", "1b", 0, 0.5, 0.4798], ["Cu", "1c", 0.5, 0, 0.3242], ["Zn", "1c", 0.5, 0, 0.656], ["Zn", "1d", 0.5, 0.5, 0.1557], ["Zn", "1d", 0.5, 0.5, 0.8213]], "relaxed_in": "r²SCAN", "starting_structure": "a calculated one from the Alexandria database", "slab": {"atoms": 18, "thickness_A": 12.8, "surface_cell": {"a": 3.15, "b": 7.41, "gamma": 90.0}}}, "ground_state": {"method": "r²SCAN", "program": "dft", "energy_above_hull_meV_per_atom": 49, "magnetic_order": "ferromagnetic", "kind_of_order_is_decided_in_this_method": false}, "notes_on_the_results": {"notes": ["The remaining notes are on the crystal's structure and ground state.", "The magnetic order is undecided, since the lowest states are too close to rank with confidence. DFT often gives a metal weak moments that the real one lacks, so this one's may not be real."]}, "run_times": {"this_property": ["The learned potential PET-OMat, first guess at the structure, which DFT may not use (6 atoms): 12 s on 4 vCPUs (AMD EPYC).", "The learned potential PET-OMat, screening and relaxations of candidate slabs, 3 runs (at most 96 atoms): from 29 s (1 face) to 2.9 min (12 faces) on 16 vCPUs, summing to 4.0 min.", "r²SCAN relaxation in a fixed cell, 6 runs (spin-polarised, cell with vacuum): from 76 s (12 atoms, 108 k-points, 4 steps) to 7.5 min (30 atoms, 36 k-points, 5 steps) on 16 vCPUs (Intel Xeon), summing to 20 min.", "r²SCAN single point, 9 runs: from 22 s (6 atoms, 2,106 k-points) to 7.6 min (24 atoms, 126 k-points, spin-polarised, cell with vacuum) on 16 vCPUs (Intel Xeon), summing to 26 min.", "Together these used 13 vCPU-hours.", "These runs were for 4 cuts of its faces together."]}}